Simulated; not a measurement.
{"formula": "C16H13N3O2", "space_group": "P-1", "property": "effective masses", "method": {"name": "r²SCAN+rVV10 without spin–orbit coupling or phonons, as the bare bands' conductivity masses, averaged over each edge's carriers at 300 K", "program": "The DFT code and BoltzTraP2 26.3.1"}, "notes": ["A carrier's mass is the harmonic mean over directions.", "The distance to the next band is the least at one k-point, among the states within 0.1 eV of the edge.", "A density-of-states mass gives the effective density of states at 300 K, and can lie under the conductivity mass where a band isn't parabolic.", "Values are capped at 50 mₑ. A heavier mass is only rough, and the interpolation's noise can make it far too light.", "Coordinates of k are in the reciprocal axes of the conventional cell."], "caution": "Some of these results are doubtful; see the notes after them.", "structure": {"cell": {"a": 7.757, "b": 9.697, "c": 9.813, "alpha": 119.21, "beta": 94.82, "gamma": 91.56}, "sites": [["C", "2i", 0.0368, 0.2191, 0.2191], ["C", "2i", 0.0576, 0.8086, 0.2781], ["C", "2i", 0.0805, 0.7575, 0.896], ["C", "2i", 0.1021, 0.7296, 0.1241], ["C", "2i", 0.1249, 0.768, 0.3879], ["C", "2i", 0.2143, 0.6063, 0.0812], ["C", "2i", 0.234, 0.6449, 0.3446], ["C", "2i", 0.2536, 0.5189, 0.9143], ["C", "2i", 0.2656, 0.7315, 0.8663], ["C", "2i", 0.2794, 0.5656, 0.1921], ["C", "2i", 0.325, 0.9883, 0.8653], ["C", "2i", 0.3557, 0.8296, 0.8123], ["C", "2i", 0.4099, 0.075, 0.809], ["C", "2i", 0.4486, 0.1535, 0.3557], ["C", "2i", 0.4718, 0.7584, 0.7014], ["C", "2i", 0.4764, -0.0047, 0.3036], ["H", "2i", -0.0223, 0.9027, 0.8021], ["H", "2i", -0.0082, 0.7026, 0.6608], ["H", "2i", 0.0337, 0.1009, 0.6914], ["H", "2i", 0.0888, 0.83, 0.5064], ["H", "2i", 0.1707, 0.2459, 0.2088], ["H", "2i", 0.1333, 0.4688, 0.8341], ["H", "2i", 0.2347, 0.046, 0.9512], ["H", "2i", 0.281, 0.6082, 0.4282], ["H", "2i", 0.333, 0.4214, 0.8959], ["H", "2i", 0.3652, 0.4701, 0.1579], ["H", "2i", 0.386, 0.1981, 0.8527], ["H", "2i", 0.4118, 0.931, 0.3515], ["H", "2i", 0.4938, 0.6348, 0.6569], ["O", "2i", 0.2748, 0.1567, 0.5367], ["O", "2i", 0.314, 0.3729, 0.5257], ["N", "2i", 0.0159, 0.7638, 0.0153], ["N", "2i", 0.3377, 0.2333, 0.4813], ["N", "2i", 0.3499, 0.6262, 0.879]], "relaxed_in": "r²SCAN+rVV10", "starting_structure": "a measured one from the Crystallography Open Database"}, "values": {"electron_mass_mₑ": 15, "electron_masses_by_direction_mₑ": {"at 4° from c": 6.4, "at 10° from a": 34, "at 6° from the normal to the ac plane": "over 50"}, "electron_density_of_states_mass_mₑ": 10, "effective_density_of_conduction_states_at_300_K_per_cm3": 8.5e+20, "conduction_bottom_at": "zone-boundary point k = (0, 0, 0.5)", "distance_to_the_next_conduction_band_eV": 0.08, "hole_mass_mₑ": 17, "hole_masses_by_direction_mₑ": {"at 15° from [1−10]": 7.1, "at 24° from the normal to the bc plane": 28, "at 2° from the normal to the ab plane": "over 50"}, "hole_density_of_states_mass_mₑ": 13, "effective_density_of_valence_states_at_300_K_per_cm3": 1.2e+21, "valence_top_at": "zone-boundary point k = (0.5, 0.5, −0.5)", "distance_to_the_next_valence_band_eV": 0.01}, "ground_state": {"method": "r²SCAN+rVV10", "program": "dft", "energy_above_hull_meV_per_atom": 323, "magnetic_order": "none"}, "notes_on_the_results": {"notes": ["Electrons, whose edge lies at the zone-boundary point k = (0, 0, 0.5): 6.40 mₑ at 4° from c, 33.8 at 10° from a and 67 at 6° from the normal to the ac plane, with a harmonic mean of 14.9. Their density-of-states mass, with all bands and valleys, is 10.5 mₑ. At the edge's own wavevector, the next band lies 0.23 eV higher. Among the states within 0.1 eV of the edge, that vertical distance falls to about 0.08 eV.", "Holes, whose edge lies at the zone-boundary point k = (0.5, 0.5, −0.5): 7.10 mₑ at 15° from [1−10], 28.1 at 24° from the normal to the bc plane and 250 at 2° from the normal to the ab plane, with a harmonic mean of 16.6. Their density-of-states mass, with all bands and valleys, is 13.0 mₑ. At the edge's own wavevector, the next band lies 0.13 eV lower. Among the states within 0.1 eV of the edge, that vertical distance falls to about 0.01 eV.", "HSE06 puts the valence top near k = (0.33, 0.33, 0.17), so the holes' masses may differ from these.", "The remaining notes are on the crystal's structure and ground state.", "Its volume ends 8% smaller than in the measured structure from which it began. The calculation leaves out thermal and zero-point expansion.", "In our tests on crystals of molecules, so narrow a gap in r²SCAN+rVV10 was typically 25 to 40% narrower than HSE06's, which may itself be too narrow."], "on_the_method": {"known_error": "We have no test on crystals of molecules or on bands as narrow as its electrons' and holes', whose masses depend strongly on the functional, and whose real carriers often hop as small polarons."}}, "run_times": {"this_property": ["r²SCAN+rVV10 single point with band energies, 5 runs (68 atoms, 3×3×3 k-mesh): from 13 s (bands at 1 k-point) to 56 s (bands at 320 k-points) on 16 vCPUs, summing to 3.0 min.", "BoltzTraP2, band interpolation and Boltzmann transport (68 atoms, 4 bands, 327 irreducible k-points): 2 s on 4 vCPUs (Intel Xeon).", "Together these used 48 vCPU-minutes."]}}